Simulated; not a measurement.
{"formula": "TiBr2Cl", "space_group": "Amm2", "property": "effective masses", "method": {"name": "r²SCAN+U+rVV10 without spin–orbit coupling or phonons, as the bare bands' conductivity masses, averaged over each edge's carriers at 300 K", "program": "The DFT code and BoltzTraP2 26.3.1"}, "notes": ["A carrier's mass is the harmonic mean over directions.", "The distance to the next band is the least at one k-point, among the states within 0.1 eV of the edge.", "The masses are averaged over magnetic domains.", "The moments are held in their order, which a real crystal may have lost at 300 K. Another order, even of nearly the same energy, can halve or double a heavy mass.", "These masses can depend strongly on the U, and with the same U two codes differed by a quarter in one of our tests. Real carriers in such a crystal may hop as small polarons, which are left out.", "The remaining notes are on the crystal's structure and ground state.", "In our tests on five chlorides and bromides, the gap in r²SCAN with a U was up to 1.5 eV too narrow.", "r²SCAN+U+rVV10 can choose the wrong magnetic order, or give one to a crystal that really has none.", "A U can give moments to a compound with one d electron that really has none, as it does the metal SrVO₃, and VO₂, whose ions really pair."], "caution": "Some of these results are doubtful; see the notes after them.", "structure": {"cell": {"a": 6.075, "b": 11.164, "c": 6.537}, "sites": [["Ti", "4c", 0.2534, 0, 0], ["Br", "2a", 0, 0, 0.3179], ["Br", "2b", 0.5, 0, 0.6785], ["Br", "4d", 0, 0.1615, 0.8455], ["Cl", "4e", 0.5, 0.1494, 0.1456]], "relaxed_in": "r²SCAN+U+rVV10 (U = 1.4 eV on Ti)", "starting_structure": "a calculated one from the Open Quantum Materials Database"}, "values": {"electron_mass_mₑ": 8.6, "electron_masses_by_direction_mₑ": {"along a": 4.0, "along b": 16, "along c": 28}, "electron_density_of_states_mass_mₑ": 15, "effective_density_of_conduction_states_at_300_K_per_cm3": 1.5e+21, "distance_to_the_next_conduction_band_of_its_spin_eV": 0.0, "hole_mass_mₑ": 2.8, "hole_masses_by_direction_mₑ": {"along a": 1.0, "along b": 15, "along c": 39}, "hole_density_of_states_mass_mₑ": 5.9, "effective_density_of_valence_states_at_300_K_per_cm3": 3.6e+20, "distance_to_the_next_valence_band_of_its_spin_eV": 0.0}, "ground_state": {"method": "r²SCAN+U+rVV10", "program": "dft", "energy_above_hull_meV_per_atom": 27, "magnetic_order": "antiferromagnetic"}, "notes_on_the_results": {"notes": ["Two bands of one spin meet at the conduction bottom, to within 5 meV.", "The magnetic cell is twice as large as the crystal's primitive cell. That folds the bands, so the next band can be the same one, brought from another wavevector."], "on_the_method": {"known_error": "We have no test on magnets or on bands as narrow as its electrons', whose masses depend strongly on the functional and the U, and whose real carriers often hop as small polarons."}}, "run_times": {"this_property": ["r²SCAN+U+rVV10 single point with band energies, 6 runs (16 atoms, 90 k-points, spin-polarised): from 16 s (bands at 1 k-point) to 1.9 min (bands at 320 k-points) on 16 vCPUs, summing to 5.8 min.", "BoltzTraP2, band interpolation and Boltzmann transport (16 atoms, 12 bands, 530 irreducible k-points): 7 s on 4 vCPUs (AMD EPYC).", "Together these used 94 vCPU-minutes."]}}